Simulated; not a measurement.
{"series": "Core levels after adsorption of Si2Cl6 on the metals, nitrides and oxides that meet in selective deposition", "what_changes": "the surface", "about": "These values are gathered from the members' own records, and the series may have further members that aren't given here. A pair of members is compared in the methods that have both. The methods disagree on it if two put it in opposite orders, each by more than any stated margin, and it's otherwise too close to tell if one is within that margin. Signs are counted likewise. A percentage is null where the mean size is within the margin. Agreement between methods doesn't show that they're right.", "quantities": [{"quantity": "Si 2p3/2 binding energy from the Fermi level, in eV", "methods_and_checks": ["Plane-wave PAW DFT in VASP 6.6.1, as the difference of total energies with and without a core hole, corrected on a surface for the hole's periodic images. Each functional takes the same structure, which r²SCAN+rVV10 in our DFT code relaxed, mostly from a learned potential's proposal. Each element's binding energies are tied to one measured line, so the functionals' agreement on their size shows little, and it's their changes between members that test them. The runs have a frozen core, and on our test molecules r²SCAN's 2p shifts of Al, Si, P and S were on average 6 to 7% larger than all-electron PySCF's, by up to 0.6 eV, and some metals' were off by as large a share or more. A small shift whose initial- and final-state parts nearly cancel can be off by a larger one. A member with unlike atoms of an element gives the sort that its note names. Unless the quantity names an element, that atom can be of another element from one member to the next, as the one that binds comes first. Outside metals each face has its own zero, its vacuum level, so a change of binding energy between faces includes that of their potentials, and spectra wouldn't show it as it stands. Members can differ in their site and coverage, and their own records have the known errors."], "members": [{"member": "bare Ru(0001)", "note": "2p3/2 of Si in Si2Cl6, bonded to 3 Cl and Si; its sort is unchecked against measurements", "r²SCAN": 102.92, "RPBE": 102.67, "PBEsol": 102.63}, {"member": "Ru(0001), with a quarter layer of O in hcp hollows (2×2)", "note": "2p3/2 of Si in Si2Cl6, bonded to 3 Cl and Si, and to O and Ru of the surface; its sort is unchecked against measurements", "r²SCAN": 101.39, "RPBE": 101.33, "PBEsol": 101.33}, {"member": "bare Mo(110)", "note": "2p3/2 of Si in Si2Cl6, bonded to 3 Cl and Si; its sort is unchecked against measurements", "r²SCAN": 102.59, "RPBE": 102.35, "PBEsol": 102.36}, {"member": "bare W(110)", "note": "2p3/2 of Si in Si2Cl6, bonded to 3 Cl and Si; its sort is unchecked against measurements", "r²SCAN": 102.64, "RPBE": 102.41, "PBEsol": 102.41}, {"member": "bare TiN(100)", "note": "2p3/2 of Si in Si2Cl6, bonded to 3 Cl, and to N of the surface; its own record has a doubt; its sort is unchecked against measurements", "r²SCAN": 100.87, "RPBE": 100.84, "PBEsol": 100.91}], "agreement": {"margin": 0.1, "all methods": {"on_each_member's_sign": {"agree": 5, "disagree": 0}, "on_each_pair's_order": {"agree": 9, "disagree": 0, "too_close_to_tell": 1}}, "RPBE against r²SCAN": {"on_each_member's_sign": {"agree": 5, "disagree": 0}, "on_each_pair's_order": {"agree": 9, "disagree": 0, "too_close_to_tell": 1}, "mean_difference": -0.162, "mean_absolute_difference_as_percent_of_the_mean_size": 0.2, "mean_absolute_difference_in_changes_between_members_as_percent_of_their_mean_size": 11.6}, "PBEsol against r²SCAN": {"on_each_member's_sign": {"agree": 5, "disagree": 0}, "on_each_pair's_order": {"agree": 9, "disagree": 0, "too_close_to_tell": 1}, "mean_difference": -0.154, "mean_absolute_difference_as_percent_of_the_mean_size": 0.2, "mean_absolute_difference_in_changes_between_members_as_percent_of_their_mean_size": 15.5}}}, {"quantity": "shift from free Si2Cl6's Si bonded to 3 Cl and Si, in eV", "methods_and_checks": ["Plane-wave PAW DFT in VASP 6.6.1, as the difference of total energies with and without a core hole, corrected on a surface for the hole's periodic images. Each functional takes the same structure, which r²SCAN+rVV10 in our DFT code relaxed, mostly from a learned potential's proposal. Each element's binding energies are tied to one measured line, so the functionals' agreement on their size shows little, and it's their changes between members that test them. The runs have a frozen core, and on our test molecules r²SCAN's 2p shifts of Al, Si, P and S were on average 6 to 7% larger than all-electron PySCF's, by up to 0.6 eV, and some metals' were off by as large a share or more. A small shift whose initial- and final-state parts nearly cancel can be off by a larger one. A member with unlike atoms of an element gives the sort that its note names. Unless the quantity names an element, that atom can be of another element from one member to the next, as the one that binds comes first. Outside metals each face has its own zero, its vacuum level, so a change of binding energy between faces includes that of their potentials, and spectra wouldn't show it as it stands. Members can differ in their site and coverage, and their own records have the known errors."], "members": [{"member": "bare Ru(0001)", "note": "2p3/2 of Si in Si2Cl6, bonded to 3 Cl and Si; counted from free Si2Cl6's Si bonded to 3 Cl and Si; its sort is unchecked against measurements", "r²SCAN": -1.21, "RPBE": -1.41, "PBEsol": -1.24}, {"member": "Ru(0001), with a quarter layer of O in hcp hollows (2×2)", "note": "2p3/2 of Si in Si2Cl6, bonded to 3 Cl and Si, and to O and Ru of the surface; counted from free Si2Cl6's Si bonded to 3 Cl and Si; its sort is unchecked against measurements", "r²SCAN": -2.58, "RPBE": -2.6, "PBEsol": -2.42}, {"member": "bare Mo(110)", "note": "2p3/2 of Si in Si2Cl6, bonded to 3 Cl and Si; counted from free Si2Cl6's Si bonded to 3 Cl and Si; its sort is unchecked against measurements", "r²SCAN": -1.96, "RPBE": -2.16, "PBEsol": -1.95}, {"member": "bare W(110)", "note": "2p3/2 of Si in Si2Cl6, bonded to 3 Cl and Si; counted from free Si2Cl6's Si bonded to 3 Cl and Si; its sort is unchecked against measurements", "r²SCAN": -1.63, "RPBE": -1.86, "PBEsol": -1.72}, {"member": "bare TiN(100)", "note": "2p3/2 of Si in Si2Cl6, bonded to 3 Cl, and to N of the surface; counted from free Si2Cl6's Si bonded to 3 Cl and Si; its own record has a doubt; its sort is unchecked against measurements", "r²SCAN": -5.61, "RPBE": -5.48, "PBEsol": -5.23}, {"member": "β-Si₃N₄(0001) with 6.0 NH₂ and 6.0 NH per nm²", "note": "2p3/2 of Si in Si2Cl6, bonded to 3 Cl and Si, and to N of the surface; counted from free Si2Cl6's Si bonded to 3 Cl and Si; its own record has a doubt; its sort is unchecked against measurements", "r²SCAN": -2.59, "HSE06": -2.59, "PBEsol": -2.62}, {"member": "hydroxylated α-Al₂O₃(0001), with 15.3 bridging OH per nm²", "note": "2p3/2 of Si in Si2Cl6, bonded to 3 Cl and Si, and to O of the surface; counted from free Si2Cl6's Si bonded to 3 Cl and Si; its own record has a doubt; its sort is unchecked against measurements", "r²SCAN": -2.95, "HSE06": -2.95, "PBEsol": -2.94}, {"member": "hydroxylated monoclinic HfO₂(-111), with 2.3 terminal OH and 2.3 bridging OH per nm²", "note": "2p3/2 of Si in Si2Cl6, bonded to 3 Cl and Si, and to 2 O of the surface; counted from free Si2Cl6's Si bonded to 3 Cl and Si; its own record has a doubt; its sort is unchecked against measurements", "r²SCAN": -1.92, "HSE06": -1.86, "PBEsol": -1.97}, {"member": "amorphous SiO₂ with 4.1 OH per nm²", "note": "2p3/2 of Si in Si2Cl6 (which has no bond to the surface), bonded to 3 Cl and Si; counted from free Si2Cl6's Si bonded to 3 Cl and Si; its sort is unchecked against measurements", "r²SCAN": -0.55, "HSE06": -0.56, "PBEsol": -0.6}], "agreement": {"margin": 0.1, "all methods": {"on_each_member's_sign": {"agree": 9, "disagree": 0}, "on_each_pair's_order": {"agree": 34, "disagree": 0, "too_close_to_tell": 2}}, "PBEsol against r²SCAN": {"on_each_member's_sign": {"agree": 9, "disagree": 0}, "on_each_pair's_order": {"agree": 34, "disagree": 0, "too_close_to_tell": 2}, "mean_difference": 0.0344, "mean_absolute_difference_as_percent_of_the_mean_size": 3.9, "mean_absolute_difference_in_changes_between_members_as_percent_of_their_mean_size": 9.5}, "RPBE against r²SCAN": {"on_each_member's_sign": {"agree": 5, "disagree": 0}, "on_each_pair's_order": {"agree": 10, "disagree": 0}, "mean_difference": -0.104, "mean_absolute_difference_as_percent_of_the_mean_size": 6.0, "mean_absolute_difference_in_changes_between_members_as_percent_of_their_mean_size": 9.2}, "HSE06 against r²SCAN": {"on_each_member's_sign": {"agree": 4, "disagree": 0}, "on_each_pair's_order": {"agree": 6, "disagree": 0}, "mean_difference": 0.0125, "mean_absolute_difference_as_percent_of_the_mean_size": 0.9, "mean_absolute_difference_in_changes_between_members_as_percent_of_their_mean_size": 2.7}}}, {"quantity": "Cl 2p3/2 binding energy from the Fermi level, in eV", "methods_and_checks": ["Plane-wave PAW DFT in VASP 6.6.1, as the difference of total energies with and without a core hole, corrected on a surface for the hole's periodic images. Each functional takes the same structure, which r²SCAN+rVV10 in our DFT code relaxed, mostly from a learned potential's proposal. Each element's binding energies are tied to one measured line, so the functionals' agreement on their size shows little, and it's their changes between members that test them. The runs have a frozen core, and on our test molecules r²SCAN's 2p shifts of Al, Si, P and S were on average 6 to 7% larger than all-electron PySCF's, by up to 0.6 eV, and some metals' were off by as large a share or more. A small shift whose initial- and final-state parts nearly cancel can be off by a larger one. A member with unlike atoms of an element gives the sort that its note names. Unless the quantity names an element, that atom can be of another element from one member to the next, as the one that binds comes first. Outside metals each face has its own zero, its vacuum level, so a change of binding energy between faces includes that of their potentials, and spectra wouldn't show it as it stands. Members can differ in their site and coverage, and their own records have the known errors."], "members": [{"member": "bare Ru(0001)", "note": "2p3/2 of Cl in Si2Cl6, bonded to Si, and to Ru of the surface; its sort is unchecked against measurements", "r²SCAN": 200.38, "RPBE": 200.26, "PBEsol": 200.2}, {"member": "Ru(0001), with a quarter layer of O in hcp hollows (2×2)", "note": "2p3/2 of Cl in Si2Cl6, bonded to Si, and to Ru of the surface; the mean of 2 at 198.26 and 1 at 199.04 in r²SCAN; its sort is unchecked against measurements", "r²SCAN": 198.52, "RPBE": 198.56, "PBEsol": 198.58}, {"member": "bare Mo(110)", "note": "2p3/2 of Cl in Si2Cl6, bonded to Si, and to Mo of the surface; its sort is unchecked against measurements", "r²SCAN": 200.62, "RPBE": 200.47, "PBEsol": 200.45}, {"member": "bare W(110)", "note": "2p3/2 of Cl in Si2Cl6, bonded to Si, and to W of the surface; its sort is unchecked against measurements", "r²SCAN": 200.53, "RPBE": 200.42, "PBEsol": 200.4}, {"member": "bare TiN(100)", "note": "2p3/2 of Cl in Si2Cl6, bonded to Si, and to Ti of the surface; the mean of 3 at 198.48 and 2 at 199.43 in r²SCAN; its own record has a doubt; its sort is unchecked against measurements", "r²SCAN": 198.86, "RPBE": 198.81, "PBEsol": 198.83}], "agreement": {"margin": 0.1, "all methods": {"on_each_member's_sign": {"agree": 5, "disagree": 0}, "on_each_pair's_order": {"agree": 9, "disagree": 0, "too_close_to_tell": 1}}, "RPBE against r²SCAN": {"on_each_member's_sign": {"agree": 5, "disagree": 0}, "on_each_pair's_order": {"agree": 9, "disagree": 0, "too_close_to_tell": 1}, "mean_difference": -0.078, "mean_absolute_difference_as_percent_of_the_mean_size": 0.0, "mean_absolute_difference_in_changes_between_members_as_percent_of_their_mean_size": 7.7}, "PBEsol against r²SCAN": {"on_each_member's_sign": {"agree": 5, "disagree": 0}, "on_each_pair's_order": {"agree": 9, "disagree": 0, "too_close_to_tell": 1}, "mean_difference": -0.09, "mean_absolute_difference_as_percent_of_the_mean_size": 0.1, "mean_absolute_difference_in_changes_between_members_as_percent_of_their_mean_size": 10.6}}}, {"quantity": "shift from free Si2Cl6's Cl bonded to Si, in eV", "methods_and_checks": ["Plane-wave PAW DFT in VASP 6.6.1, as the difference of total energies with and without a core hole, corrected on a surface for the hole's periodic images. Each functional takes the same structure, which r²SCAN+rVV10 in our DFT code relaxed, mostly from a learned potential's proposal. Each element's binding energies are tied to one measured line, so the functionals' agreement on their size shows little, and it's their changes between members that test them. The runs have a frozen core, and on our test molecules r²SCAN's 2p shifts of Al, Si, P and S were on average 6 to 7% larger than all-electron PySCF's, by up to 0.6 eV, and some metals' were off by as large a share or more. A small shift whose initial- and final-state parts nearly cancel can be off by a larger one. A member with unlike atoms of an element gives the sort that its note names. Unless the quantity names an element, that atom can be of another element from one member to the next, as the one that binds comes first. Outside metals each face has its own zero, its vacuum level, so a change of binding energy between faces includes that of their potentials, and spectra wouldn't show it as it stands. Members can differ in their site and coverage, and their own records have the known errors."], "members": [{"member": "bare Ru(0001)", "note": "2p3/2 of Cl in Si2Cl6, bonded to Si, and to Ru of the surface; counted from free Si2Cl6's Cl bonded to Si; its sort is unchecked against measurements", "r²SCAN": -1.03, "RPBE": -1.21, "PBEsol": -1.04}, {"member": "Ru(0001), with a quarter layer of O in hcp hollows (2×2)", "note": "2p3/2 of Cl in Si2Cl6, bonded to Si, and to Ru of the surface; the mean of 2 at -2.99 and 1 at -2.20 in r²SCAN; counted from free Si2Cl6's Cl bonded to Si; its sort is unchecked against measurements", "r²SCAN": -2.73, "RPBE": -2.76, "PBEsol": -2.54}, {"member": "bare Mo(110)", "note": "2p3/2 of Cl in Si2Cl6, bonded to Si, and to Mo of the surface; counted from free Si2Cl6's Cl bonded to Si; its sort is unchecked against measurements", "r²SCAN": -1.2, "RPBE": -1.41, "PBEsol": -1.23}, {"member": "bare W(110)", "note": "2p3/2 of Cl in Si2Cl6, bonded to Si, and to W of the surface; counted from free Si2Cl6's Cl bonded to Si; its sort is unchecked against measurements", "r²SCAN": -1.01, "RPBE": -1.23, "PBEsol": -1.11}, {"member": "bare TiN(100)", "note": "2p3/2 of Cl in Si2Cl6, bonded to Si, and to Ti of the surface; the mean of 3 at -5.27 and 2 at -4.32 in r²SCAN; counted from free Si2Cl6's Cl bonded to Si; its own record has a doubt; its sort is unchecked against measurements", "r²SCAN": -4.89, "RPBE": -4.9, "PBEsol": -4.69}, {"member": "β-Si₃N₄(0001) with 6.0 NH₂ and 6.0 NH per nm²", "note": "2p3/2 of Cl in Si2Cl6, bonded to Si; the mean of 2 at -4.13 and 4 at -2.52 in r²SCAN; counted from free Si2Cl6's Cl bonded to Si; its own record has a doubt; its sort is unchecked against measurements", "r²SCAN": -3.06, "HSE06": -3.09, "PBEsol": -3.03}, {"member": "hydroxylated α-Al₂O₃(0001), with 15.3 bridging OH per nm²", "note": "2p3/2 of Cl in Si2Cl6, bonded to Si; the mean of 2 at -4.27 and 4 at -2.79 in r²SCAN; counted from free Si2Cl6's Cl bonded to Si; its own record has a doubt; its sort is unchecked against measurements", "r²SCAN": -3.29, "HSE06": -3.34, "PBEsol": -3.23}, {"member": "hydroxylated monoclinic HfO₂(-111), with 2.3 terminal OH and 2.3 bridging OH per nm²", "note": "2p3/2 of Cl in Si2Cl6, bonded to Si, and to Hf of the surface; counted from free Si2Cl6's Cl bonded to Si; its own record has a doubt; its sort is unchecked against measurements", "r²SCAN": -2.88, "HSE06": -2.87, "PBEsol": -2.83}, {"member": "amorphous SiO₂ with 4.1 OH per nm²", "note": "2p3/2 of Cl in Si2Cl6 (which has no bond to the surface), bonded to Si; counted from free Si2Cl6's Cl bonded to Si; its sort is unchecked against measurements", "r²SCAN": -0.6, "HSE06": -0.61, "PBEsol": -0.65}], "agreement": {"margin": 0.1, "all methods": {"on_each_member's_sign": {"agree": 9, "disagree": 0}, "on_each_pair's_order": {"agree": 35, "disagree": 0, "too_close_to_tell": 1}}, "PBEsol against r²SCAN": {"on_each_member's_sign": {"agree": 9, "disagree": 0}, "on_each_pair's_order": {"agree": 35, "disagree": 0, "too_close_to_tell": 1}, "mean_difference": 0.0378, "mean_absolute_difference_as_percent_of_the_mean_size": 3.5, "mean_absolute_difference_in_changes_between_members_as_percent_of_their_mean_size": 7.3}, "RPBE against r²SCAN": {"on_each_member's_sign": {"agree": 5, "disagree": 0}, "on_each_pair's_order": {"agree": 9, "disagree": 0, "too_close_to_tell": 1}, "mean_difference": -0.13, "mean_absolute_difference_as_percent_of_the_mean_size": 6.0, "mean_absolute_difference_in_changes_between_members_as_percent_of_their_mean_size": 6.3}, "HSE06 against r²SCAN": {"on_each_member's_sign": {"agree": 4, "disagree": 0}, "on_each_pair's_order": {"agree": 6, "disagree": 0}, "mean_difference": -0.02, "mean_absolute_difference_as_percent_of_the_mean_size": 1.0, "mean_absolute_difference_in_changes_between_members_as_percent_of_their_mean_size": 2.4}}}, {"quantity": "shift from the substrate's own line, of a surface atom that the species has changed, in eV", "methods_and_checks": ["Plane-wave PAW DFT in VASP 6.6.1, as the difference of total energies with and without a core hole, corrected on a surface for the hole's periodic images. Each functional takes the same structure, which r²SCAN+rVV10 in our DFT code relaxed, mostly from a learned potential's proposal. Each element's binding energies are tied to one measured line, so the functionals' agreement on their size shows little, and it's their changes between members that test them. The runs have a frozen core, and on our test molecules r²SCAN's 2p shifts of Al, Si, P and S were on average 6 to 7% larger than all-electron PySCF's, by up to 0.6 eV, and some metals' were off by as large a share or more. A small shift whose initial- and final-state parts nearly cancel can be off by a larger one. A member with unlike atoms of an element gives the sort that its note names. Unless the quantity names an element, that atom can be of another element from one member to the next, as the one that binds comes first. Outside metals each face has its own zero, its vacuum level, so a change of binding energy between faces includes that of their potentials, and spectra wouldn't show it as it stands. Members can differ in their site and coverage, and their own records have the known errors."], "members": [{"member": "bare Ru(0001)", "note": "3d5/2 of surface Ru bonded to 9 Ru, and to Cl of the species; its sort is unchecked against measurements", "r²SCAN": -0.31, "RPBE": -0.3, "PBEsol": -0.26}, {"member": "Ru(0001), with a quarter layer of O in hcp hollows (2×2)", "note": "3d5/2 of surface Ru bonded to 9 Ru, and to Cl of the species; its sort is unchecked against measurements", "r²SCAN": -0.31, "RPBE": -0.27, "PBEsol": -0.25}, {"member": "bare Mo(110)", "note": "3d5/2 of surface Mo bonded to 10 Mo, and to Cl of the species; its sort is unchecked against measurements", "r²SCAN": -0.16, "RPBE": -0.17, "PBEsol": -0.15}, {"member": "bare W(110)", "note": "4f7/2 of surface W bonded to 10 W, and to Cl of the species; its sort is unchecked against measurements", "r²SCAN": -0.19, "RPBE": -0.17, "PBEsol": -0.15}, {"member": "bare TiN(100)", "note": "2p3/2 of surface Ti bonded to 5 N, and to Cl of the species; its own record has a doubt; its sort is unchecked against measurements", "r²SCAN": 0.23, "RPBE": 0.18, "PBEsol": 0.18}, {"member": "β-Si₃N₄(0001) with 6.0 NH₂ and 6.0 NH per nm²", "note": "1s of surface N bonded to 2 H and Si, and to Si of the species; its own record has a doubt; its sort is unchecked against measurements", "r²SCAN": 2.81, "HSE06": 2.88, "PBEsol": 2.62}, {"member": "hydroxylated α-Al₂O₃(0001), with 15.3 bridging OH per nm²", "note": "1s of surface O bonded to Al, and to Si of the species; its own record has a doubt; its sort is unchecked against measurements", "r²SCAN": 0.47, "HSE06": 0.46, "PBEsol": 0.43}, {"member": "hydroxylated monoclinic HfO₂(-111), with 2.3 terminal OH and 2.3 bridging OH per nm²", "note": "4f7/2 of surface Hf bonded to 7 O, and to Cl of the species; its own record has a doubt; its sort is unchecked against measurements", "r²SCAN": 0.25, "HSE06": 0.26, "PBEsol": 0.2}], "agreement": {"margin": 0.1, "all methods": {"on_each_member's_sign": {"agree": 8, "disagree": 0}, "on_each_pair's_order": {"agree": 23, "disagree": 0, "too_close_to_tell": 5}}, "PBEsol against r²SCAN": {"on_each_member's_sign": {"agree": 8, "disagree": 0}, "on_each_pair's_order": {"agree": 23, "disagree": 0, "too_close_to_tell": 5}, "mean_difference": -0.0212, "mean_absolute_difference_as_percent_of_the_mean_size": 10.4, "mean_absolute_difference_in_changes_between_members_as_percent_of_their_mean_size": 9.4}, "RPBE against r²SCAN": {"on_each_member's_sign": {"agree": 5, "disagree": 0}, "on_each_pair's_order": {"agree": 6, "disagree": 0, "too_close_to_tell": 4}, "mean_difference": 0.002, "mean_absolute_difference_as_percent_of_the_mean_size": 10.8, "mean_absolute_difference_in_changes_between_members_as_percent_of_their_mean_size": 17.1}, "HSE06 against r²SCAN": {"on_each_member's_sign": {"agree": 3, "disagree": 0}, "on_each_pair's_order": {"agree": 3, "disagree": 0}, "mean_difference": 0.0233, "mean_absolute_difference_as_percent_of_the_mean_size": 2.5, "mean_absolute_difference_in_changes_between_members_as_percent_of_their_mean_size": 3.1}}}, {"quantity": "Si 2p3/2 binding energy from the clean face's vacuum level, in eV", "methods_and_checks": ["Plane-wave PAW DFT in VASP 6.6.1, as the difference of total energies with and without a core hole, corrected on a surface for the hole's periodic images. Each functional takes the same structure, which r²SCAN+rVV10 in our DFT code relaxed, mostly from a learned potential's proposal. Each element's binding energies are tied to one measured line, so the functionals' agreement on their size shows little, and it's their changes between members that test them. The runs have a frozen core, and on our test molecules r²SCAN's 2p shifts of Al, Si, P and S were on average 6 to 7% larger than all-electron PySCF's, by up to 0.6 eV, and some metals' were off by as large a share or more. A small shift whose initial- and final-state parts nearly cancel can be off by a larger one. A member with unlike atoms of an element gives the sort that its note names. Unless the quantity names an element, that atom can be of another element from one member to the next, as the one that binds comes first. Outside metals each face has its own zero, its vacuum level, so a change of binding energy between faces includes that of their potentials, and spectra wouldn't show it as it stands. Members can differ in their site and coverage, and their own records have the known errors."], "members": [{"member": "β-Si₃N₄(0001) with 6.0 NH₂ and 6.0 NH per nm²", "note": "2p3/2 of Si in Si2Cl6, bonded to 3 Cl and Si, and to N of the surface; its own record has a doubt; its sort is unchecked against measurements", "r²SCAN": 106.59, "HSE06": 106.71, "PBEsol": 106.43}, {"member": "hydroxylated α-Al₂O₃(0001), with 15.3 bridging OH per nm²", "note": "2p3/2 of Si in Si2Cl6, bonded to 3 Cl and Si, and to O of the surface; its own record has a doubt; its sort is unchecked against measurements", "r²SCAN": 106.23, "HSE06": 106.34, "PBEsol": 106.11}, {"member": "hydroxylated monoclinic HfO₂(-111), with 2.3 terminal OH and 2.3 bridging OH per nm²", "note": "2p3/2 of Si in Si2Cl6, bonded to 3 Cl and Si, and to 2 O of the surface; its own record has a doubt; its sort is unchecked against measurements", "r²SCAN": 107.27, "HSE06": 107.44, "PBEsol": 107.08}, {"member": "amorphous SiO₂ with 4.1 OH per nm²", "note": "2p3/2 of Si in Si2Cl6 (which has no bond to the surface), bonded to 3 Cl and Si; its sort is unchecked against measurements", "r²SCAN": 108.63, "HSE06": 108.74, "PBEsol": 108.45}], "agreement": {"margin": 0.1, "all methods": {"on_each_member's_sign": {"agree": 4, "disagree": 0}, "on_each_pair's_order": {"agree": 6, "disagree": 0}}, "HSE06 against r²SCAN": {"on_each_member's_sign": {"agree": 4, "disagree": 0}, "on_each_pair's_order": {"agree": 6, "disagree": 0}, "mean_difference": 0.127, "mean_absolute_difference_as_percent_of_the_mean_size": 0.1, "mean_absolute_difference_in_changes_between_members_as_percent_of_their_mean_size": 2.4}, "PBEsol against r²SCAN": {"on_each_member's_sign": {"agree": 4, "disagree": 0}, "on_each_pair's_order": {"agree": 6, "disagree": 0}, "mean_difference": -0.162, "mean_absolute_difference_as_percent_of_the_mean_size": 0.2, "mean_absolute_difference_in_changes_between_members_as_percent_of_their_mean_size": 2.9}}}, {"quantity": "Cl 2p3/2 binding energy from the clean face's vacuum level, in eV", "methods_and_checks": ["Plane-wave PAW DFT in VASP 6.6.1, as the difference of total energies with and without a core hole, corrected on a surface for the hole's periodic images. Each functional takes the same structure, which r²SCAN+rVV10 in our DFT code relaxed, mostly from a learned potential's proposal. Each element's binding energies are tied to one measured line, so the functionals' agreement on their size shows little, and it's their changes between members that test them. The runs have a frozen core, and on our test molecules r²SCAN's 2p shifts of Al, Si, P and S were on average 6 to 7% larger than all-electron PySCF's, by up to 0.6 eV, and some metals' were off by as large a share or more. A small shift whose initial- and final-state parts nearly cancel can be off by a larger one. A member with unlike atoms of an element gives the sort that its note names. Unless the quantity names an element, that atom can be of another element from one member to the next, as the one that binds comes first. Outside metals each face has its own zero, its vacuum level, so a change of binding energy between faces includes that of their potentials, and spectra wouldn't show it as it stands. Members can differ in their site and coverage, and their own records have the known errors."], "members": [{"member": "β-Si₃N₄(0001) with 6.0 NH₂ and 6.0 NH per nm²", "note": "2p3/2 of Cl in Si2Cl6, bonded to Si; the mean of 2 at 202.32 and 4 at 203.94 in r²SCAN; its own record has a doubt; its sort is unchecked against measurements", "r²SCAN": 203.4, "HSE06": 203.37, "PBEsol": 203.39}, {"member": "hydroxylated α-Al₂O₃(0001), with 15.3 bridging OH per nm²", "note": "2p3/2 of Cl in Si2Cl6, bonded to Si; the mean of 2 at 202.19 and 4 at 203.66 in r²SCAN; its own record has a doubt; its sort is unchecked against measurements", "r²SCAN": 203.17, "HSE06": 203.13, "PBEsol": 203.19}, {"member": "hydroxylated monoclinic HfO₂(-111), with 2.3 terminal OH and 2.3 bridging OH per nm²", "note": "2p3/2 of Cl in Si2Cl6, bonded to Si, and to Hf of the surface; its own record has a doubt; its sort is unchecked against measurements", "r²SCAN": 203.58, "HSE06": 203.59, "PBEsol": 203.59}, {"member": "amorphous SiO₂ with 4.1 OH per nm²", "note": "2p3/2 of Cl in Si2Cl6 (which has no bond to the surface), bonded to Si; its sort is unchecked against measurements", "r²SCAN": 205.86, "HSE06": 205.85, "PBEsol": 205.77}], "agreement": {"margin": 0.1, "all methods": {"on_each_member's_sign": {"agree": 4, "disagree": 0}, "on_each_pair's_order": {"agree": 6, "disagree": 0}}, "HSE06 against r²SCAN": {"on_each_member's_sign": {"agree": 4, "disagree": 0}, "on_each_pair's_order": {"agree": 6, "disagree": 0}, "mean_difference": -0.0175, "mean_absolute_difference_as_percent_of_the_mean_size": 0.0, "mean_absolute_difference_in_changes_between_members_as_percent_of_their_mean_size": 2.1}, "PBEsol against r²SCAN": {"on_each_member's_sign": {"agree": 4, "disagree": 0}, "on_each_pair's_order": {"agree": 6, "disagree": 0}, "mean_difference": -0.0175, "mean_absolute_difference_as_percent_of_the_mean_size": 0.0, "mean_absolute_difference_in_changes_between_members_as_percent_of_their_mean_size": 4.2}}}]}